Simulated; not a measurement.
{"formula": "YZrGe4", "space_group": "Amm2", "property": "electric field gradients and quadrupole couplings", "method": {"name": "r²SCAN", "program": "dft", "known_error": "In our tests on 74 crystals, 83 quadrupole couplings of various elements lay typically 10% from the measured ones, and within 25% four times in five, though small ones can be far off."}, "notes": ["The gradients are for atoms at rest. Vzz is the tensor's principal value of largest size. A coupling is the size of eQVzz/h, for the isotope's tabulated quadrupole moment Q (Stone, IAEA, INDC(NDS)-0833, 2021). A site's number counts its element's sites in the structure's order."], "caution": "Some of these results are doubtful; see the notes after them.", "values": {"sites": {"Y": {"Vzz_1e21_V_per_m2": -1.78, "asymmetry": 0.81}, "Zr": {"Vzz_1e21_V_per_m2": 1.78, "asymmetry": 0.51, "isotope": "91Zr", "quadrupole_coupling_size_MHz": 7.56, "highest_NQR_line_MHz": 2.17}, "Ge1": {"Vzz_1e21_V_per_m2": -16.0, "asymmetry": 0.11, "Vzz_axis": "along c", "isotope": "73Ge", "quadrupole_coupling_size_MHz": 75.8, "highest_NQR_line_MHz": 12.6}, "Ge2": {"Vzz_1e21_V_per_m2": 10.3, "asymmetry": 0.9, "Vzz_axis": "along c", "isotope": "73Ge", "quadrupole_coupling_size_MHz": 48.8, "highest_NQR_line_MHz": 7.57}, "Ge3": {"Vzz_1e21_V_per_m2": -8.06, "asymmetry": 0.71, "Vzz_axis": "along b", "isotope": "73Ge", "quadrupole_coupling_size_MHz": 38.2, "highest_NQR_line_MHz": 6.1}, "Ge4": {"Vzz_1e21_V_per_m2": -14.9, "asymmetry": 0.09, "Vzz_axis": "along c", "isotope": "73Ge", "quadrupole_coupling_size_MHz": 70.5, "highest_NQR_line_MHz": 11.7}}}, "structure": {"cell": {"a": 3.812, "b": 3.883, "c": 16.023}, "sites": [["Y", "2a", 0, 0, 0], ["Zr", "2b", 0.5, 0, 0.2155], ["Ge", "2a", 0, 0, 0.3539], ["Ge", "2a", 0, 0, 0.6691], ["Ge", "2b", 0.5, 0, 0.5664], ["Ge", "2b", 0.5, 0, 0.8507]], "relaxed_in": "r²SCAN", "starting_structure": "a guess, made by putting other elements into a known structure and scaling its cell"}, "ground_state": {"method": "r²SCAN", "program": "dft", "energy_above_hull_meV_per_atom": 6, "magnetic_order": "none"}, "notes_on_the_results": {"notes": ["By Löwdin's projections, Ge1's p orbital along the axis of Vzz holds 1.14 electrons, and the two across it 0.81 each on average; Ge2's p orbital along the axis of Vzz holds 0.84 electrons, and the two across it 1.01 each on average; Ge4's p orbital along the axis of Vzz holds 1.13 electrons, and the two across it 0.81 each on average. These counts move charge from anions to cations, so they compare only between sites with like neighbours, and to about 0.03 electron. In our tests such counts followed large changes of a gradient, but not always those of about 10%.", "At Y and Zr, a coarser mesh of k-points may change the gradient by up to a quarter, or by 0.04 × 10²¹ V/m² where it is small.", "Where the asymmetry is near 1, Vzz's sign and axis say little."]}, "run_times": {"this_property": ["r²SCAN single point with electric field gradients (6 atoms, 3,234 k-points): 24 s on 16 vCPUs (AMD EPYC).", "r²SCAN single point with electric field gradients (6 atoms, 1,584 k-points): 45 s on 4 vCPUs (AMD EPYC).", "r²SCAN single point (6 atoms, 720 k-points): 29 s on 4 vCPUs (AMD EPYC).", "Together these used 11 vCPU-minutes."]}}